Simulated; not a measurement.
{"formula": "Zr2Ti", "space_group": "Cmcm", "property": "orbital make-up of the electronic states", "method": {"name": "r²SCAN, with Löwdin's projections of the states", "program": "our DFT code", "known_error": "In our tests on 61 crystals, our DFT code and VASP agreed within 0.05 eV on a centre and 1 point on a share nine times in ten, but another choice of orbitals often changes a share by 10 to 60% of itself, and typically moves a centre by 0.1 eV, or by 0.3 for an early metal's d and 0.7 for a metal's p."}, "notes": ["Our DFT code projects the states on free atoms' orbitals, made orthogonal by Löwdin's method, and our own script averages over energy, so counts and shares are approximate.", "A shell's centre is the mean energy of the middle 80% of its filled states, over all its element's atoms, and its marks are the means around their 10% and 90% points. Its count includes its share of the bonds, so a formally empty shell has one too.", "Energies are from the Fermi level, and states are counted down to −17 eV. A shell may have gaps between its marks, so its centre is a mean and needn't be a level. Weight in a distant band can pull a mark far out, and the centre too.", "Densities of states are of both spins, and are converged to about 5%, except beside narrow peaks and in dips. Those at the Fermi level are averaged over about 0.1 eV, so beside a steep edge they take in its tail.", "The rest of the states lies in shells that aren't named, such as most elements' outer s, or in no orbital, as between the atoms. Most metals' empty p shells aren't projected on, so their neighbours' counts and shares take in part of that weight."], "structure": {"cell": {"a": 9.608, "b": 5.408, "c": 4.938}, "sites": [["Zr", "8g", 0.1585, 0.1816, 0.25], ["Ti", "4c", 0, 0.6576, 0.25]], "relaxed_in": "r²SCAN", "starting_structure": "a calculated one from the Open Quantum Materials Database"}, "values": {"filled_shells": {"Zr 4d": {"electrons_per_atom": 3.2, "centre_eV": -1.59, "lower_mark_eV": -2.9, "upper_mark_eV": -0.5}, "Ti 3d": {"electrons_per_atom": 2.8, "centre_eV": -1.26, "lower_mark_eV": -2.5, "upper_mark_eV": -0.3}}, "states_at_the_fermi_level_per_eV_per_atom": 0.67, "mean_states_per_eV_per_atom_in_ranges_from_the_fermi_level": {"−1.5 to 0 eV": 1.18, "−0.3 to 0 eV": 0.68, "0 to 0.3 eV": 1.21, "0 to 1.5 eV": 1.69}, "shares_at_the_fermi_level_percent": {"Zr 4d": 53, "Ti 3d": 38, "the rest": 9}, "states_at_the_fermi_level_per_eV_per_atom_of_its_element": {"Zr 4d": 0.54, "Ti 3d": 0.76}}, "ground_state": {"method": "r²SCAN", "program": "our DFT code", "energy_above_hull_meV_per_atom": 43, "magnetic_order": "none"}, "notes_on_the_results": {"notes": ["Within 1.5 eV of the Fermi level the density of states, per eV and atom and averaged over about 0.1 eV, is highest (2.16) at +1.00 eV. Within 1.5 eV of the Fermi level it is lowest (0.60) at −0.05 eV."]}, "run_times": {"this_property": ["Our DFT code, r²SCAN single point with density of states (6 atoms, 448 k-points, 2,548-point k-mesh for the density of states): 20 s on 16 vCPUs (Intel Xeon)."]}}